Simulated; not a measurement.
{"formula": "C12H12Br2CdN2", "space_group": "C2/c", "property": "band gap under pressure", "method": {"name": "r²SCAN+rVV10, from cells of slightly less and more volume with the shape and atoms relaxed, at 0 K", "program": "dft", "known_error": "In our tests of r²SCAN on nine mostly stiff crystals without moments, the gap's dE/d ln V was on average 1.0 eV from the measured one and its dE/dP 7 meV per GPa, though a soft crystal's error per GPa can be many times that."}, "notes": ["Its molecules, chains or layers are only weakly bound to one another, so the modulus, and any slope per GPa, is rough.", "The remaining notes are on the crystal's structure and ground state.", "The gap in r²SCAN+rVV10 is typically 20 to 30% too narrow, by our tests."], "caution": "Some of these results are doubtful; see the notes after them.", "structure": {"cell": {"a": 17.894, "b": 10.426, "c": 7.254, "beta": 108.5}, "sites": [["N", "8f", 0.0685, 0.235, 0.3974], ["H", "8f", 0.0586, 0.0845, 0.83], ["H", "8f", 0.1588, 0.3369, 0.5847], ["H", "8f", 0.205, 0.1281, 0.2435], ["H", "8f", 0.1802, 0.1864, 1.0036], ["H", "8f", 0.243, 0.1432, 0.7087], ["H", "8f", 0.2654, 0.0883, 0.1015], ["Cd", "4e", 0, 0.42, 0.25], ["C", "8f", 0.0393, 0.1203, 0.3257], ["C", "8f", 0.0818, 0.0079, 0.3898], ["C", "8f", 0.1392, 0.2413, 0.5326], ["C", "8f", 0.1563, 0.0135, 0.5281], ["C", "8f", 0.1851, 0.134, 0.601], ["C", "8f", 0.2044, 0.1043, 0.0961], ["Br", "8f", 0.0951, 0.4125, 1.0024]], "relaxed_in": "r²SCAN+rVV10", "starting_structure": "a measured one from the Crystallography Open Database"}, "values": {"gap_slope_with_pressure_meV_per_GPa": -43.2, "gap_slope_with_log_volume_eV": 0.69, "least_direct_gap_slope_with_log_volume_eV": 0.53, "hydrostatic_bulk_modulus_GPa": 16.0}, "ground_state": {"method": "r²SCAN+rVV10", "program": "dft", "energy_above_hull_meV_per_atom": 145, "band_gap_eV": 2.93, "magnetic_order": "none"}, "notes_on_the_results": {"notes": ["With 2% less and more volume (steps of 0.02 in ln V), and the shape and atoms relaxed, the pressure changes by +0.35 and −0.29 GPa, which is a bulk modulus of 16.0 GPa. Each 1% of volume changes a by 0.35%, b by 0.30% and c by 0.44%, and the angles too.", "The r²SCAN+rVV10 gap changes by −13 meV when squeezed and by +15 meV when stretched, so dE/d ln V is 0.69 eV and dE/dP is −43.2 meV per GPa.", "The least direct gap changes by −12 meV when squeezed and by +9 meV when stretched, so its dE/d ln V is 0.53 eV and its dE/dP is −33.0 meV per GPa.", "A slope of under 1 eV in the volume is within the method's error, so even its sign is unsure."]}, "run_times": {"this_property": ["r²SCAN+rVV10 relaxation in a fixed cell, 9 runs (58 atoms, 60 k-points): from 28 s (1 step) to 2.1 min (9 steps) on 16 vCPUs, summing to 11 min.", "r²SCAN+rVV10 single point with band energies, 3 runs (58 atoms, 24 k-points, bands at 26 k-points): 17 to 31 s each on 16 vCPUs (Intel Xeon), summing to 71 s.", "Together these used 3.3 vCPU-hours."]}}